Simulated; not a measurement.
{"formula": "Sc2MgNbC", "space_group": "P4/mmm", "property": "optical response and colour of a metal", "method": {"name": "r²SCAN", "program": "dft", "known_error": "In our tests on 21 metals, its reflectance near 633 nm missed the measured one by 4 percentage points in the median, but by 19 to 28 in copper, TiN and AuAl₂, and in an earlier test by 38 in VN."}, "notes": ["The spectrum is that of independent particles, without local fields or spin–orbit coupling. The free electrons' damping isn't calculated, but taken as 0.1 eV. The transitions between bands are smeared by 0.1 eV, and their lifetimes, which would smooth peaks and dips, are left out.", "A reflectance is a flat surface's at normal incidence, and the colour is that of its mirror reflection in daylight. They and ε are means over polarisations. The film is free-standing and has that mean ε, and the sunlight is AM1.5G. The sphere is far smaller than the wavelength, and a value for a range is a mean over photon energy. The dip is the lowest clear local minimum from 390 to 750 nm, and its place is only rough.", "The lowest plasmon is taken as the first energy at which ε₁ rises through zero with an ε₂ under 2, or under 5 if that zero is sharp. The strongest peak of energy loss can lie far higher. Over 8 eV ε₁ often grazes zero, so the plasmon can be many eV wide, and another zero could have counted. Its energy hasn't been tested against measurement."], "values": {"unscreened_plasma_energy_of_free_electrons_eV": 3.24, "least_unscreened_plasma_energy_over_polarisations_eV": 2.51, "polarisation_of_plasmon_and_onset": "along c", "lowest_plasmon_eV": 8.26, "interband_onset_eV": null, "reflectance_percent": {"450 nm": 40, "550 nm": 46, "633 nm": 48, "650 nm": 47}, "permittivity_at_633_nm": {"ε1": 2.1, "ε2": 16}, "dip_in_reflectance": {"wavelength_nm": 440, "reflectance_percent": 40}, "interband_ε2": {"0.5 eV": 23, "0.75 eV": 28, "1 eV": 27, "1.25 eV": 23, "1.5 eV": 17, "2 eV": 15, "3 eV": 14, "5 eV": 8.2}, "colour_CIELAB": {"L*": 74, "a*": -2, "b*": 5, "C*": 5}, "sunlight_absorbed_by_an_opaque_piece_percent": 49, "daylight_through_a_10_nm_film_percent": 31, "width_of_hyperbolic_range_eV": 0.0, "absorption_of_a_small_sphere_in_water_um2_per_um3": {"400 to 700 nm": 17, "700 to 1350 nm": 7.2}, "mean_interband_ε2_from_800_to_2500_nm": 25}, "structure": {"cell": {"a": 4.539, "c": 4.403}, "sites": [["Sc", "2e", 0, 0.5, 0.5], ["Mg", "1a", 0, 0, 0], ["Nb", "1c", 0.5, 0.5, 0], ["C", "1d", 0.5, 0.5, 0.5]], "relaxed_in": "r²SCAN", "starting_structure": "a calculated one from the Alexandria database"}, "ground_state": {"method": "r²SCAN", "program": "dft", "energy_above_hull_meV_per_atom": 93, "magnetic_order": "none"}, "notes_on_the_results": {"notes": ["The free electrons' plasma energy is 3.24 eV (2.5 across c and 4.3 along c). The plasmon is given for light polarised along c, where the crystal conducts best. That polarisation's ε₁ first rises through zero at 1.40 eV, but with an ε₂ of 9.8 that is too damped to count as a plasmon. The lowest zero that is sharp, or has little loss, is the plasmon at 8.26 eV. By axis, the lowest plasmons are: 4.15 eV (a zero at 0.45 eV is too damped) across c and none under 8 eV (a zero at 1.40 eV is too damped) along c.", "Up to 8 eV, the mean ε₂ of the transitions between bands has local peaks of 28 at 0.8 eV and 8.8 at 4.9 eV. For light polarised along c, the ε₂ of the transitions between bands is already over 1 at 0.3 eV, the lowest energy that is looked at, so no onset is given. A clear window, in which it stays under 1 just above the plasmon, is looked for only where the plasmon lies under 5 eV.", "At 633 nm, by axis, ε is 0.07 + 18i across c and 6.1 + 12i along c. Depending on the polarisation, it reflects 52% across c and 40% along c, a contrast of 12 points.", "Between 0.5 and 5 eV, a small sphere of it in water absorbs with its most prominent peak at 4.01 eV, where its cross-section for each volume is 67 μm² per μm³ and ε is −1.5 + 4.6i for the polarisation that absorbs most. The sphere's plasmon needs ε₁ near −3.5 and a small ε₂.", "From 0.46 eV to 1.37 eV, ε₁ is negative for one polarisation and positive for another, and that is the widest of several such stretches. But to count as hyperbolic it has to be larger in size than ε₂ in both, and no such range is 0.05 eV wide. Within that stretch it comes nearest at 0.87 eV, where ε is 18 + 29i across c and −19 + 31i along c."]}, "run_times": {"this_property": ["r²SCAN single point with independent-particle optics (5 atoms, 640 k-points, 320-point k-mesh for the optics, 69 bands, k·p interpolation between the k-points): 71 s on 4 vCPUs (Intel Xeon)."]}}